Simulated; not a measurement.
{"formula": "CaCoPtGe2", "space_group": "I-4m2", "property": "magnetic ground state among collinear orders", "method": {"name": "r²SCAN", "program": "dft", "known_error": "On metals of V to Ni other than oxides and halides in our tests, it told rightly whether a magnet has a net moment or is an antiferromagnet in 82 of 96, made strong magnets' net moments 14% too large on average, and gave moments to 13 of 22 that have no magnetic order. Its competing phases and elements may have used any of our builds. Put on one zero, their energies agreed within 0.13 meV per atom in nine of ten, but about one magnetic run in fifty ended in another state."}, "notes": ["The moments are spins alone, and a site's is that within a sphere whose radius is about 0.4 of its atom's shortest bond.", "The values with spin–orbit coupling rest on a further run, with no atom moved and the spins started along c. All the others leave it out.", "r²SCAN puts the magnetic metals Cr, Fe and Co too low in energy beside many of their compounds, so one that has been made can seem unstable, most of all where that element is among its competing phases.", "Plain r²SCAN's moments in the antiferromagnetic metals that we tested were about right where the measured ones are large, but 1 to 2 μB too high where those are about 2 μB or less. Plain r²SCAN also gives moments, small or large, to many metals that have no magnetic order."], "caution": "Some of these results are doubtful; see the notes after them.", "values": {"magnetic_order": "antiferromagnetic", "kind_of_order_is_decided_in_this_method": true, "net_moment_μB_per_formula_unit": 0.0, "site_moments_μB": {"Co": [1.43, -1.43]}, "with_spin_orbit": {"sizes_of_spin_moments_μB": {"Co": 1.42}}, "without_it_on_the_same_k_points": {"sizes_of_spin_moments_μB": {"Co": 1.43}}, "list_of_orders": [{"order": "the ground state's order (spins opposed in all of the Co–Co pairs at 4.16 Å and 1/3 at 5.88 Å)", "energy_meV_per_magnetic_atom": -56}, {"order": "spins opposed in none of the Co–Co pairs at 4.16 Å and 2/3 at 5.88 Å", "energy_meV_per_magnetic_atom": -6.6}, {"order": "parallel spins", "energy_meV_per_magnetic_atom": 0}, {"order": "spins opposed in half of the Co–Co pairs at 4.16 Å and 2/3 at 5.88 Å", "energy_meV_per_magnetic_atom": 77}]}, "structure": {"cell": {"a": 4.152, "c": 10.251}, "sites": [["Ca", "2a", 0, 0, 0], ["Co", "2c", 0, 0.5, 0.25], ["Pt", "2d", 0, 0.5, 0.75], ["Ge", "4e", 0, 0, 0.3742]], "relaxed_in": "r²SCAN", "starting_structure": "a calculated one from the Alexandria database"}, "ground_state": {"method": "r²SCAN", "program": "dft", "energy_above_hull_meV_per_atom": 7}, "notes_on_the_results": {"notes": ["By their coarse meshes of k-points, the list's energies can be several meV off.", "Spins are opposed in all of the Co–Co pairs at 4.15 Å and in none at 5.87 Å. The spins form alternating (110) layers, 2.9 Å apart.", "This is the lowest state found from five collinear starts. The list's distances and energies, per Co, are from rougher runs with fewer k-points, on the structure relaxed from parallel spins. With the two compared states relaxed and with the full k-points, this state lies 60 meV per Co below parallel spins. The list leaves out the state without moments, which lies at +234."]}}